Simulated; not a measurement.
{"title": "F• breaking the Si–Si dimer bond of (*O)(*Si)(*SiF)SiF, on Si(100)-(2×1), with one F on each dimer atom", "sort": "a radical's attack on a dimer bond", "process": "chemical etching, by neutral molecules or atoms in a vacuum, with no ions, light or solvent", "equation": "(*O)(*Si)(*SiF)SiF + F(g) → (*O)(*Si)SiF₂ + *SiF•", "notation": "A star marks an atom that is bound to the rest of the solid, a dot a dangling bond, and (g) one molecule or atom in the gas.", "surface": "Si(100)-(2×1), with one F on each dimer atom. An O atom was put into one of the reacting atom's bonds to the solid.", "molecules": ["F, fluorine atom"], "series": [{"series": "A radical breaks one of a surface atom's bonds (the etchant: F; the surface: Si(100)-(2×1), with one F on each dimer atom; the site: 1; the atom's end groups: F; the atom's bonds to the solid: 3; the atom that the radical attacks: the reacting one; the O atoms in its back bonds: 1; the kind of bond: one to the solid)", "what_changes": "the bond", "here": "to *SiF (a dimer bond)"}, {"series": "A radical breaks one of a surface atom's bonds (the etchant: F; the surface: Si(100)-(2×1), with one F on each dimer atom; the site: 1; the bond: to *SiF (a dimer bond); the atom's end groups: F; the atom's bonds to the solid: 3; the atom that the radical attacks: the reacting one)", "what_changes": "the O atoms in its back bonds", "here": "1"}, {"series": "A radical breaks one of a surface atom's bonds (the etchant: X; the surface: Si(100)-(2×1), with one X on each dimer atom; the site: 1; the bond: to *SiX (a dimer bond); the atom's end groups: X; the atom's bonds to the solid: 3; the atom that the radical attacks: the reacting one; the O atoms in its back bonds: 1)", "what_changes": "the halogen X", "here": "F"}], "method": {"slab": "The slab was cut from the bulk crystal, with 7 atomic layers and an H-capped back. The lowest 2 layers and their H are held. For this record DFT relaxed all but the 32 held atoms of the slab's 81 (Si₅₆H₁₆OF₈), in a periodic cell of 10.87 by 10.87 Å at 90° (1.18 nm²) that is 25 Å high.", "dft": "Plane-wave PAW DFT, with a cutoff of 570 eV (around which the plane waves fade out), a 2×2 mesh of k-points shifted from Γ by 0.5 and 0.5 of a step, Gaussian smearing of 0.01 eV and a dipole correction. Each gas is one molecule in a box, at the same cutoff. Structures were converged on r²SCAN+rVV10's own forces, to 0.03 eV/Å unless a doubt says otherwise, by our optimiser, in which a learned potential only chooses the next point. Each energy is then a single point with a search for lower electronic states, magnetic ones included. The values in HSE06-D3(BJ), rev-vdW-DF2, RPBE and ωB97M-V are such single points on r²SCAN+rVV10's structures, and not those methods' own minima or saddles. RPBE has no dispersion term, so can put a state that dispersion binds, as it does a large adsorbed molecule, far too high.", "search": "Paths were searched with the potential PET-MAD (PET-MAD-S 1.6, learned from r²SCAN without spin), with D3(BJ) added. From 1 choice of reacting atoms it relaxed 98 poses with the bonds half made, tried to climb from 4 of them to saddles, and drove the bonds from 26 other starts, and found 3 paths, repeats included. The lowest paths, if any, were then tried in DFT. A lower path, or another reaction altogether, may exist. Any barrier between the gas and the path's start wasn't searched for in DFT. Beside those counts, a second search from 23 new starts, with another learned potential, offered DFT one further path. Paths that begin after some other reaction were refused. That was so for 25 of the first search's tries, so another reaction may come first. The lowest product was also sought by a second search, from new starts. Products with no other broken bond were also sought from every side of the bond. The searches for paths gave DFT none of this step. In a further try DFT led the etchant to the bond along 5 open lines, which PET-MAD had helped to choose. On a line, one of the etchant's atoms was held near points 0.2 Å apart while the rest relaxed roughly, and was then let go. Saddles were sought freely from the humps of any line that ended as asked. Of 5 starts, 2 gave the step's new bonds with no other change, and 3 took the etchant to another atom or bond. The path that is given came from that try.", "clusters": "A value “on a cluster” is the slab's in ωB97M-V, plus the named method's less ωB97M-V's on H10F3OSi6, which is cut from each structure around the reacting atoms, with H on its 10 cut bonds. A gas is its own cluster. Those runs are the DFT code's, all-electron and scalar-relativistic, with the functionals in x2c-TZVPPall with added diffuse functions, and with no counterpoise correction. CCSD(T) is on restricted Hartree–Fock orbitals, with a frozen core and frozen natural orbitals, in x2c-TZVPPall, and MP2 adds the step to x2c-QZVPPall with diffuse functions, without extrapolating. Whatever the cluster leaves out, such as most of a molecule's binding by dispersion, stays the hybrid's. As a test of the cut, the change from r²SCAN+rVV10 to ωB97M-V in the reaction energy differs by 0.04 eV between cluster and slab, or 1% of that value.", "zero_point_terms": "They are harmonic, from the vibrations of 9 atoms at and around the reacting bonds, with all the others held.", "warnings": "The optimiser's points go through the program's interface for dynamics, which can warn of a trajectory's energy whenever the search jumps to an unrelated structure. A real change of electronic state at a given structure shows against its single point, and is then listed as a doubt."}, "known_errors": ["For five abstractions of H from silanes and germane by H or Br atoms in the gas, whose measured activation energies are 0.03 to 0.22 eV, r²SCAN+rVV10 and HSE06-D3(BJ) gave no barrier, and CCSD(T) on r²SCAN+rVV10's paths was 67% too low, so all missed our mark. The highest step of one atom's removal didn't predict the measured activation energies of eight whole etches of Si and SiO₂, and missed our mark. Three of those, all by halogens or their atoms, had a stage for which no path to a stable product was found, and the other five were off by 0.8 eV on average (about 80%).", "In a random 44 steps with a whole barrier, a harder search from another seed moved that by a mean 0.04 eV (3%), and lowered no highest saddle by over 0.05 eV, but in two it found only a barrier 0.3 or 0.5 eV (5 or 48%) higher. Of eight with a partial or stray path, it lowered one by 1.05 eV (75% of those barriers' mean). Of 11 with no barrier, it gave a saddle in one. ", "Energies are electronic ones, extrapolated to no smearing, with no zero-point, thermal or entropy terms and no spin–orbit coupling. They hold for this slab and coverage, and the slab's size wasn't varied for this case."], "doubts": ["Semilocal DFT spreads an unpaired electron too widely, which usually lowers a radical's barriers, and can remove them."], "reacting_bonds": {"mechanism_searched": "The radical binds to the reacting Si atom, and the bond parts. An attack on the bond's other atom is another step.", "site_and_mechanism": "directly", "bonds_to_form": ["Si49–F82"], "bonds_to_break": ["Si49–Si52"]}, "outcome": "No barrier was found along this path. DFT followed it to the reacted state. It starts 0.18 eV below the reactants apart, with the gas's nearest atom 3.0 Å from one of the surface's. The etchant was led in along one line, and was let go 2.3 Å from the atom at which it was aimed. From any point to a later one the energy rose by no more than 0.01 eV. A free etchant may well be drawn to another atom first.", "values": [{"quantity": "barrier from the path's start to its end", "definition": "No saddle was found, in r²SCAN+rVV10. The other methods didn't test that.", "eV": {"r²SCAN+rVV10": 0.0}}, {"quantity": "reaction energy", "definition": "The energy of the path's end less that of the reactants apart. It's negative where the step releases energy. The product is the minimum in which this path ends, and may not be the lowest.", "eV": {"r²SCAN+rVV10": -4.4, "CCSD(T) on a cluster": -4.28, "HSE06-D3(BJ)": -4.15, "rev-vdW-DF2": -4.42, "RPBE": -3.85, "ωB97M-V": -4.28}, "agreement": "The slab's 4 methods with dispersion agree on the sign, and span 0.27 eV, or 6% of r²SCAN+rVV10's value. RPBE, without dispersion, has the same sign as r²SCAN+rVV10.", "zero_point_term_to_add_eV": {"r²SCAN+rVV10": 0.06}}], "notes": ["A separate search over sites and conformers found no product of this equation alone that lies more than 0.05 eV below this path's."], "states": {"about": "All of these are r²SCAN+rVV10's, unless a key names another method. An atom's number is its place in the cell, and a bonded neighbour is any atom within about 1.3 times the sum of the covalent radii, which at a saddle can be a mere contact. Energies count from the surface before the step, with any arriving gas far away. Bader's charges are left out where their basins were doubtful, and on a slab with covalent bonds between like atoms, where their signs can mislead. Löwdin's are on another scale, and are too positive by the electrons that their orbitals miss, as their mean shows. Atoms' moments are Hirshfeld's. A slab's gap and edges are those of the whole thin slab at its k-points, surface states and underside included, so they aren't the material's own. Those points omit Γ, so they can overstate even the slab's gap, and serve only to compare states. The dipole is the whole cell's, and is positive where its positive end is on top.", "in_order": [{"state": "the surface before the step", "is": "a minimum", "lengths_Å": {"Si49–Si52": 2.41}, "bonded_neighbours_Å": {"Si49": "F73 1.59, O81 1.63, Si41 2.35, Si52 2.41", "Si52": "F76 1.60, Si44 2.35, Si43 2.37, Si49 2.41"}, "loewdin_charges_e": {"Si49": 1.17, "Si52": 0.65, "mean of all atoms": 0.05}, "gap_eV": {"r²SCAN+rVV10": 1.65, "HSE06-D3(BJ)": 2.1}, "band_edges_from_the_vacuum_eV": {"r²SCAN+rVV10": {"highest_filled": -6.83, "lowest_empty": -5.18}, "HSE06-D3(BJ)": {"highest_filled": -7.21, "lowest_empty": -5.11}}, "dipole_e_Å": -1.04}, {"state": "the arriving gas", "is": "an atom of F", "bonded_neighbours_Å": {"F82": "none"}, "loewdin_charges_e": {"F82": 0.0, "mean of all atoms": 0.0}, "moments_muB": {"molecule": 1.0, "F82": 1.0}}, {"state": "the path's start", "is": "no minimum, but the outer end of the line along which the etchant was led", "energy_eV": -0.18, "lengths_Å": {"Si49–F82": 3.95, "Si49–Si52": 2.41}}, {"state": "the path's end", "is": "a minimum", "energy_eV": -4.4, "lengths_Å": {"Si49–F82": 1.58, "Si49–Si52": 3.98}, "bonded_neighbours_Å": {"Si49": "F73 1.58, F82 1.58, O81 1.61, Si41 2.31", "Si52": "F76 1.61, Si43 2.34, Si44 2.34", "F82": "Si49 1.58"}, "loewdin_charges_e": {"Si49": 1.64, "Si52": 0.69, "F82": -0.46, "mean of all atoms": 0.05}, "moments_muB": {"cell": 1.0, "Si52": 0.58}, "gap_eV": {"r²SCAN+rVV10": 1.26, "HSE06-D3(BJ)": 1.66}, "dipole_e_Å": -0.98}]}, "structures": {"about": "Positions in Å of the reacting groups and the atoms that hold them, with the vacuum along +z. The minima and saddles are r²SCAN+rVV10's. The slab is periodic in its plane, so two bonded atoms may be printed a cell apart.", "the path's start": "Si41 4.21 6.77 13.73; Si43 4.00 1.45 13.76; Si44 6.78 4.13 13.72; Si49 3.57 5.10 15.24; Si52 5.03 3.20 14.99; F73 3.74 5.60 16.74; F76 5.55 2.67 16.41; O81 2.01 4.76 14.96; F82 1.23 5.98 18.30", "the path's end": "Si41 4.21 6.85 13.67; Si43 4.00 1.38 13.72; Si44 6.77 4.13 13.73; Si49 3.04 5.94 15.44; Si52 5.38 2.75 15.02; F73 3.99 5.42 16.59; F76 6.33 1.80 15.91; O81 2.05 4.75 15.00; F82 2.18 7.11 16.06"}, "run_times": ["relaxations with the learned potential PET-MAD and D3(BJ) (81 atoms): 47 s on 8 vCPUs (Intel Xeon).", "r²SCAN+rVV10 relaxation, with the learned potential PET-MAD choosing the steps, 10 runs (81 to 82 atoms): 28 to 2,450 s each on 16 vCPUs (AMD EPYC, Intel Xeon).", "r²SCAN+rVV10 single point, with a search for lower electronic states, 16 runs (81 to 82 atoms): 47 to 1,143 s each on 16 vCPUs (AMD EPYC, Intel Xeon, Intel Xeon 6975P-C, Intel Xeon Platinum 8259CL).", "search for the step's paths with the learned potential PET-MAD and D3(BJ), 2 runs (82 atoms): 1,169 to 3,348 s each on 16 vCPUs (AMD EPYC).", "starts for a second search with the learned potential PET-MAD and D3(BJ), 2 runs (82 atoms): 114 to 169 s each on 8 vCPUs (AMD EPYC, Intel Xeon).", "searches for saddles and their ends with a learned potential, and not DFT, 2 runs (82 atoms): 59 to 92 s each on one shared H100.", "single points on a second search's paths with the learned potential PET-MAD and D3(BJ) (82 atoms): 41 s on 4 vCPUs (Intel Xeon).", "r²SCAN+rVV10 relaxation of a molecule in the DFT code, with the learned potential PET-MAD choosing the steps (1 atoms): 19 s on 8 vCPUs (AMD EPYC).", "r²SCAN+rVV10 single point of a molecule in the DFT code, with a search for lower electronic states (1 atoms): 22 s on 8 vCPUs (AMD EPYC).", "r²SCAN+rVV10 search for saddles and their ends in the DFT code, with the learned potential PET-MAD choosing the steps, 3 runs (82 atoms): 1,719 to 17,422 s each on 16 vCPUs (Intel Xeon).", "search for the lowest product with the learned potential PET-MAD and D3(BJ) (82 atoms): 98 s on 16 vCPUs (Intel Xeon).", "rev-vdW-DF2 single point of a molecule in the DFT code, with a search for lower electronic states (1 atoms): 17 s on 8 vCPUs (AMD EPYC).", "RPBE single point of a molecule in the DFT code, with a search for lower electronic states (1 atoms): 8 s on 8 vCPUs (AMD EPYC).", "HSE06-D3(BJ) single point of a molecule in the DFT code, with a search for lower electronic states (1 atoms): 10 s on 8 vCPUs (AMD EPYC).", "rev-vdW-DF2 single point, with a search for lower electronic states, 4 runs (81 to 82 atoms): 36 to 239 s each on 16 vCPUs (AMD EPYC, Intel Xeon).", "RPBE single point, with a search for lower electronic states, 4 runs (81 to 82 atoms): 31 to 423 s each on 16 vCPUs (AMD EPYC, Intel Xeon, Intel Xeon 6975P-C).", "HSE06-D3(BJ) single point, with a search for lower electronic states, 4 runs (81 to 82 atoms): 16 to 21 s each on one H100.", "r²SCAN+rVV10 force constants by finite differences in the DFT code, 5 runs (81 to 82 atoms): 614 to 1,898 s each on 16 vCPUs (Intel Xeon).", "r²SCAN+rVV10 force constants by finite differences in the DFT code (1 atoms): 24 s on 8 vCPUs (AMD EPYC).", "single points of a molecule or a capped cluster in HSE06-D3(BJ), ωB97M-V, r²SCAN+rVV10, in a triple-zeta basis, in the DFT code, 5 runs (1 to 26 atoms): 3 to 109 s each on 8 vCPUs (AMD EPYC, AMD EPYC 9755, Intel Xeon).", "CCSD(T) of a molecule or a capped cluster in a triple-zeta basis, with MP2 in a quadruple-zeta one, in the DFT code, 3 runs (20 to 26 atoms): 229 to 1,290 s each on 32 vCPUs (AMD EPYC, Intel Xeon).", "CCSD(T) of a molecule or a capped cluster in a triple-zeta basis, with MP2 in a quadruple-zeta one, in the DFT code (1 atoms): 5 s on 8 vCPUs (AMD EPYC).", "search for open lines to the bond with the learned potential PET-MAD and D3(BJ) (82 atoms): 615 s on 16 vCPUs (AMD EPYC).", "r²SCAN+rVV10 search for a direct attack in the DFT code, with the learned potential PET-MAD choosing the steps, 5 runs (82 atoms): 1,574 to 11,122 s each on 16 vCPUs (AMD EPYC, Intel Xeon).", "first guesses at the step's saddles with the learned potential PET-MAD and D3(BJ) (82 atoms): 156 s on 16 vCPUs (Intel Xeon).", "relaxations with a learned potential, and not DFT (82 atoms): 14 s on one shared H100.", "checks of the proposed structures with the learned potential PET-MAD and D3(BJ) (82 atoms): 17 s on 8 vCPUs (AMD EPYC).", "search for an intact product with the learned potential PET-MAD and D3(BJ) (82 atoms): 315 s on 16 vCPUs (AMD EPYC).", "ωB97M-V single point of a molecule in the DFT code, with a search for lower electronic states (1 atoms): 30 s on 8 vCPUs (AMD EPYC).", "ωB97M-V single point, with a search for lower electronic states, 2 runs (81 to 82 atoms): 46 s each on one H100.", "CCSD(T) of a molecule or a capped cluster in a triple-zeta basis, with MP2 in a quadruple-zeta one, in the DFT code (19 atoms): 239 s on 16 vCPUs (Intel Xeon Platinum 8488C)."]}